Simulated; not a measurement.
{"formula": "Ti10CuSb5", "space_group": "I422", "property": "electric field gradients and quadrupole couplings", "method": {"name": "r²SCAN", "program": "dft", "known_error": "In our tests on 74 crystals, 83 quadrupole couplings of various elements lay typically 10% from the measured ones, and within 25% four times in five, though small ones can be far off."}, "notes": ["The gradients are for atoms at rest. Vzz is the tensor's principal value of largest size. A coupling is the size of eQVzz/h, for the isotope's tabulated quadrupole moment Q (Stone, IAEA, INDC(NDS)-0833, 2021). A site's number counts its element's sites in the structure's order.", "Spin–orbit coupling is left out, which can move the gradients at and beside Sb. In our tests it moved some heavy elements' by next to nothing, and Bi's in Bi₂Se₃ by over half."], "structure": {"cell": {"a": 10.471, "c": 5.216}, "sites": [["Ti", "4c", 0, 0.5, 0], ["Ti", "16k", 0.0758, 0.2212, 0.2427], ["Cu", "2a", 0, 0, 0], ["Sb", "2b", 0, 0, 0.5], ["Sb", "8j", 0.1636, 0.6636, 0.25]], "relaxed_in": "r²SCAN", "starting_structure": "a guess, made by putting other elements into another crystal's structure, and relaxing or resizing it with learned potentials"}, "values": {"sites": {"Ti1": {"Vzz_1e21_V_per_m2": -2.42, "asymmetry": 0.14, "isotope": "49Ti", "quadrupole_coupling_size_MHz": 14.4, "highest_NQR_line_MHz": 3.09}, "Ti2": {"Vzz_1e21_V_per_m2": -2.13, "asymmetry": 0.39, "isotope": "49Ti", "quadrupole_coupling_size_MHz": 12.7, "highest_NQR_line_MHz": 2.69}, "Cu": {"Vzz_1e21_V_per_m2": 2.95, "asymmetry": 0.0, "Vzz_axis": "along c (towards a neighbouring Sb)", "isotope": "63Cu", "quadrupole_coupling_size_MHz": 15.7, "highest_NQR_line_MHz": 7.86}, "Sb1": {"Vzz_1e21_V_per_m2": 6.48, "asymmetry": 0.0, "isotope": "121Sb", "quadrupole_coupling_size_MHz": 85.1, "highest_NQR_line_MHz": 25.5}, "Sb2": {"Vzz_1e21_V_per_m2": 12.4, "asymmetry": 0.67, "isotope": "121Sb", "quadrupole_coupling_size_MHz": 163, "highest_NQR_line_MHz": 45.4}}}, "ground_state": {"method": "r²SCAN", "program": "dft", "energy_above_hull_meV_per_atom": 0, "magnetic_order": "none"}, "notes_on_the_results": {"notes": ["By Löwdin's projections, Cu's d orbitals hold 9.65 electrons, and dxy + dx²−y² − (dxz + dyz)/2 − dz² is 0.00, with z along the axis of Vzz. These counts move charge from anions to cations, so they compare only between sites with like neighbours, and to about 0.03 electron. A positive imbalance makes Vzz more positive, but uneven p orbitals, which aren't counted, often outweigh it.", "At Ti1, Ti2, Sb1 and Sb2, a coarser mesh of k-points may change the gradient by up to a quarter, or by 0.04 × 10²¹ V/m² where it is small."]}, "run_times": {"this_property": ["r²SCAN single point with electric field gradients (16 atoms, 648 k-points): 28 s on 16 vCPUs (AMD EPYC).", "r²SCAN single point with electric field gradients (16 atoms, 320 k-points): 60 s on 4 vCPUs (AMD EPYC).", "r²SCAN single point (16 atoms, 320 k-points): 81 s on 4 vCPUs (AMD EPYC).", "Together these used 17 vCPU-minutes."]}}